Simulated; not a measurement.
{"formula": "YCu3Ga2", "space_group": "P6_3/mmc", "property": "plasma frequency and Fermi velocity", "method": {"name": "r²SCAN", "program": "The DFT code and BoltzTraP2 26.3.1", "known_error": "In our tests on 28 metals, its plasma frequencies missed the measured ones by 13% in the median and were mostly too high, most of all in the magnets Fe and FeSn, at 1.7 and 2.6 times the measured."}, "notes": ["BoltzTraP2 interpolated the bands from 208 irreducible k-points. The sums over the Fermi surface are at 300 K, without spin–orbit coupling. The plasma frequency is Drude's, unscreened. All electrons are taken to have one mean free path λ, which isn't calculated. Correlations that make electrons heavier are left out."], "values": {"plasma_frequency_eV": 5.25, "rms_fermi_velocity_1e5_m_per_s": 6.46, "resistivity_times_mean_free_path_1e-16_ohm_m2": 12.3, "lowest_plasma_frequency_eV": 3.78, "highest_plasma_frequency_eV": 5.85, "resistivity_times_mean_free_path_along_best_axis_1e-16_ohm_m2": 10.2, "resistivity_times_mean_free_path_along_worst_axis_1e-16_ohm_m2": 20.7}, "structure": {"cell": {"a": 4.106, "c": 13.169}, "sites": [["Y", "2b", 0, 0, 0.25], ["Cu", "2a", 0, 0, 0], ["Cu", "4f", "1/3", "2/3", 0.0827], ["Ga", "4f", "1/3", "2/3", 0.6069]], "relaxed_in": "r²SCAN", "starting_structure": "a calculated one from the Alexandria database"}, "ground_state": {"method": "r²SCAN", "program": "dft", "energy_above_hull_meV_per_atom": 51, "magnetic_order": "none"}, "notes_on_the_results": {"notes": ["The plasma frequency is 5.85 eV in the ab plane and 3.78 along c, with a root mean square of 5.25. On their own k-mesh, these sums have 0.41 states per eV and atom at the Fermi level.", "The resistivity times λ is 10.2 × 10⁻¹⁶ Ω m² in the ab plane and 20.7 along c, with a harmonic mean of 12.3.", "The remaining notes are on the crystal's structure and ground state.", "The crystal lies 51 meV per atom above another structure of this formula, one built by analogy with a form of ErCu₃Ga₂, in space group Cmmm."]}, "run_times": {"this_property": ["r²SCAN single point with band energies (12 atoms, 300 k-points, bands at 48 k-points): 39 s on 4 vCPUs (Intel Xeon).", "r²SCAN single point with band energies, 4 runs (12 atoms, 300 k-points): from 7 s (bands at 208 k-points) to 21 s (bands at 90 k-points) on 16 vCPUs, summing to 50 s.", "BoltzTraP2, band interpolation and Boltzmann transport, 3 runs (12 atoms): from 11 s (10 bands, 48 irreducible k-points) to 12 s (9 bands, 208 irreducible k-points) on 4 vCPUs (AMD EPYC), summing to 35 s.", "Together these used 18 vCPU-minutes."]}}